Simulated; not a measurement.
{"formula": "Zr3Mn6P5", "space_group": "Pmmn", "property": "relaxed structure and formation energy", "method": {"name": "r²SCAN", "program": "dft", "known_error": "On magnetic metals in our tests, it missed measured formation enthalpies by 0.08 eV per atom and volumes by 2% on average. Its competing phases and elements may have used any of our builds. Put on one zero, their energies agreed within 0.13 meV per atom in nine of ten, but about one magnetic run in fifty ended in another state."}, "notes": ["A learned potential took the relaxation's first steps, and DFT finished it. No distortion of lower symmetry was looked for, except any that an order of spins or orbitals brings, so the crystal may be unstable against one.", "The hull is built from a list of measured and predicted phases of these elements, in the same method. Most of those were relaxed by a learned potential and then loosely by DFT, which in a few left the potential's cell as it was.", "In our tests the cohesive energies of 22 transition metals missed by 0.4 eV per atom on average, and a compound carries its elements' errors in proportion.", "The states at the Fermi level are averaged over about 0.1 eV.", "A label such as Zr1 counts that element's sites, in the structure's order.", "Our list of phases has no other structure of this formula, so none was compared.", "r²SCAN can give a metal moments that are too large, or that the real one lacks, and can choose the wrong order."], "values": {"formation_energy_eV_per_atom": -0.853, "energy_above_hull_meV_per_atom": 97, "cohesive_energy_eV_per_atom": 4.67, "band_gap_eV": 0.0, "states_at_fermi_level_per_eV_per_atom": 0.5, "unenhanced_sommerfeld_coefficient_mJ_per_K2_per_mol_of_atoms": 1.17, "density_g_per_cm3": 6.37, "volume_Å3_per_atom": 14.11, "magnetic_order": "ferrimagnetic", "kind_of_order_is_decided_in_this_method": true, "net_moment_μB_per_formula_unit": 3.69, "dimensions_of_bonding": 3, "is_polar": false, "nearest_neighbours_Å": {"Mn–P": 2.25, "Zr–P": 2.71}, "neighbours": {"Zr1": "6 P (4 at 2.85 and 2 at 2.98 Å), 10 Mn at 2.93 to 3.22 Å and 2 Zr at 3.54 Å [distorted ZrP₆ trigonal prism]", "Zr2": "6 P (2 at 2.71, 2 at 2.73 and 2 at 2.79 Å), 8 Mn at 2.93 to 3.37 Å and 3 Zr (2 at 3.54 and 1 at 3.59 Å) [ZrP₆ trigonal prism]", "Mn1": "4 P at 2.27 Å, 2 Mn at 2.44 Å and 4 Zr at 2.93 Å", "Mn2 and Mn3": "4 P at 2.34 to 2.51 Å, 4 Mn at 2.59 to 2.65 Å and 4 Zr at 2.95 to 3.22 Å [MnP₄ tetrahedron, angles 98 to 116°]", "Mn4": "4 P (1 at 2.25, 1 at 2.32 and 2 at 2.36 Å), 3 Mn (1 at 2.44 and 2 at 2.86 Å) and 5 Zr (2 at 2.99, 2 at 3.11 and 1 at 3.37 Å)", "P1": "4 Mn (2 at 2.35 and 2 at 2.39 Å) and 4 Zr at 2.73 Å", "P2": "5 Mn (1 at 2.25, 2 at 2.27 and 2 at 2.36 Å) and 3 Zr (2 at 2.71 and 1 at 2.98 Å)", "P3": "5 Mn at 2.32 to 2.51 Å and 4 Zr (2 at 2.79 and 2 at 2.85 Å)"}, "lowest_mixture_of_other_formulas": [{"formula": "ZrMn5P3", "space_group": "P2_1/m", "share_of_atoms": 0.643, "formation_energy_eV_per_atom": -0.767, "structure_is_by_analogy": true}, {"formula": "ZrMnP", "space_group": "Pnma", "share_of_atoms": 0.214, "formation_energy_eV_per_atom": -1.096, "structure_is_from": "the Materials Project"}, {"formula": "ZrP", "space_group": "P6_3/mmc", "share_of_atoms": 0.143, "formation_energy_eV_per_atom": -1.557, "structure_is_from": "the Materials Project"}], "energy_above_that_mixture_meV_per_atom": 97}, "structure": {"origin_choice": 2, "cell": {"a": 3.536, "b": 11.636, "c": 9.606}, "sites": [["Zr", "2a", 0.25, 0.25, 0.2266], ["Zr", "4e", 0.25, 0.5956, 0.2571], ["Mn", "2b", 0.25, 0.75, 0.0168], ["Mn", "2b", 0.25, 0.75, 0.5277], ["Mn", "4e", 0.25, 0.0812, 0.4921], ["Mn", "4e", 0.25, 0.56, 0.9085], ["P", "2a", 0.25, 0.25, 0.6333], ["P", "4e", 0.25, 0.1303, 0.9523], ["P", "4e", 0.25, 0.5787, 0.6677]], "relaxed_in": "r²SCAN", "before_relaxation": {"source": "a calculated one from the Alexandria database", "space_group": "Pmmn", "origin_choice": 2, "cell": {"a": 3.597, "b": 11.437, "c": 9.343}, "sites": [["Zr", "2a", 0.25, 0.25, 0.2294], ["Zr", "4e", 0.25, 0.5941, 0.2515], ["Mn", "2b", 0.25, 0.75, 0.0138], ["Mn", "2b", 0.25, 0.75, 0.5231], ["Mn", "4e", 0.25, 0.0804, 0.4918], ["Mn", "4e", 0.25, 0.5586, 0.9132], ["P", "2a", 0.25, 0.25, 0.631], ["P", "4e", 0.25, 0.1336, 0.9603], ["P", "4e", 0.25, 0.5782, 0.6659]]}}, "notes_on_the_results": {"notes": ["Through its 6 P, Zr1 shares edges with 4 Zr and 10 Mn, and corners with 8 Zr (Zr–P–Zr 137 to 144°) and 10 Mn. Through its 6 P, Zr2 shares faces with 2 Zr, edges with 2 Zr and 8 Mn, and corners with 6 Zr (Zr–P–Zr 135 to 144°) and 12 Mn. Through its 4 P, each Mn shares edges with 4 to 5 Zr and 3 to 4 Mn, and corners with 3 to 8 Zr and 6 to 10 Mn (Mn–P–Mn 97 to 136°).", "The formation energy is relative to ω-Zr (lower in r²SCAN than its usual form), antiferromagnetic δ-Mn (lower in r²SCAN than its usual form) and black P (measured enthalpies usually start from red P or else from white P, which lies higher)."]}, "run_times": {"relaxation_and_ground_state": ["The learned potential PET-OMat, first guess at the structure, which DFT may not use (28 atoms): 12 s on 4 vCPUs (Intel Xeon).", "r²SCAN single point, 2 runs (28 atoms, spin-polarised): 36 s (24 k-points) and 83 s (32 k-points) on 4 vCPUs (Intel Xeon).", "r²SCAN single point, 90 runs: from 8 s (28 atoms, 120 k-points, light settings) to 4.1 min (28 atoms, 120 k-points, spin-polarised, light settings) on 16 vCPUs, summing to 1.7 h.", "r²SCAN relaxation, 8 runs (spin-polarised): from 77 s (28 atoms, 96 k-points, 6 steps) to 3.6 min (28 atoms, 80 k-points, 16 steps) on 16 vCPUs (Intel Xeon), summing to 20 min.", "r²SCAN single point, 3 runs (28 atoms, spin-polarised, light settings): from 1.7 min (96 k-points) to 3.9 min (120 k-points) on 16 vCPUs (Intel Xeon), summing to 8.2 min.", "r²SCAN single point, 4 runs (28 atoms, 120 k-points, spin-polarised, light settings): 7.2 to 10 min each on 32 vCPUs (Intel Xeon), summing to 34 min.", "r²SCAN single point with band energies (28 atoms, 240 k-points, bands at 132 k-points, spin-polarised): 2.2 min on 16 vCPUs (Intel Xeon).", "Together these used 54 vCPU-hours."]}}